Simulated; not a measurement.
{"formula": "CaPd2In2", "space_group": "P2_1/m", "property": "relaxed structure and formation energy", "method": {"name": "r²SCAN", "program": "dft", "known_error": "On alloys and other crystals with few anions or none in our tests, it missed measured formation enthalpies by 0.05 eV per atom and volumes by 1.5% on average. Its competing phases and elements may have used any of our builds. Put on one zero, their energies agreed within 0.13 meV per atom in nine of ten, but about one magnetic run in fifty ended in another state."}, "notes": ["A learned potential took the relaxation's first steps, and DFT finished it. No distortion of lower symmetry was looked for, except any that an order of spins or orbitals brings, so the crystal may be unstable against one.", "The hull is built from a list of measured and predicted phases of these elements, in the same method. Most of those were relaxed by a learned potential and then loosely by DFT, which in a few left the potential's cell as it was.", "In our tests the cohesive energies of 22 transition metals missed by 0.4 eV per atom on average, and a compound carries its elements' errors in proportion.", "The states at the Fermi level are averaged over about 0.1 eV.", "A label such as Pd1 counts that element's sites, in the structure's order.", "The formation energy is relative to fcc Ca, fcc Pd (ferromagnetic in r²SCAN, unlike the real metal; the moments lower that metal by about 10 meV per Pd atom) and tetragonal In.", "Our list of phases has no other structure of this formula, so none was compared."], "structure": {"cell": {"a": 5.218, "b": 4.721, "c": 9.043, "beta": 103.09}, "sites": [["Ca", "2e", 0.1889, 0.25, 0.2656], ["Pd", "2e", 0.1203, 0.25, 0.9111], ["Pd", "2e", 0.6892, 0.25, 0.5216], ["In", "2e", 0.2355, 0.25, 0.6304], ["In", "2e", 0.6473, 0.25, 0.9641]], "relaxed_in": "r²SCAN", "before_relaxation": {"source": "a calculated one from the Alexandria database", "space_group": "P2_1/m", "cell": {"a": 5.327, "b": 4.745, "c": 9.034, "beta": 104}, "sites": [["Ca", "2e", 0.1861, 0.25, 0.2638], ["Pd", "2e", 0.1153, 0.25, 0.9135], ["Pd", "2e", 0.6861, 0.25, 0.5239], ["In", "2e", 0.2316, 0.25, 0.6298], ["In", "2e", 0.6418, 0.25, 0.9616]]}}, "values": {"formation_energy_eV_per_atom": -0.67, "energy_above_hull_meV_per_atom": 45, "cohesive_energy_eV_per_atom": 3.69, "band_gap_eV": 0.0, "states_at_fermi_level_per_eV_per_atom": 0.44, "unenhanced_sommerfeld_coefficient_mJ_per_K2_per_mol_of_atoms": 1.03, "density_g_per_cm3": 7.39, "volume_Å3_per_atom": 21.7, "magnetic_order": "none", "dimensions_of_bonding": 3, "is_polar": false, "nearest_neighbours_Å": {"Pd–In": 2.62, "Ca–Pd": 3.02}, "neighbours": {"Ca": "6 Pd at 3.02 to 3.14 Å and 8 In at 3.25 to 3.77 Å", "Pd1": "5 In at 2.62 to 2.77 Å and 3 Ca (2 at 3.09 and 1 at 3.14 Å)", "Pd2": "4 In (1 at 2.76 and 3 at 2.80 Å), 3 Ca (2 at 3.02 and 1 at 3.07 Å) and 2 Pd at 3.04 Å", "In1": "5 Pd (1 at 2.74, 1 at 2.76 and 3 at 2.80 Å), 5 Ca (1 at 3.25, 2 at 3.51 and 2 at 3.77 Å) and 1 In at 3.28 Å", "In2": "4 Pd (1 at 2.62, 1 at 2.68 and 2 at 2.77 Å), 3 In (2 at 2.97 and 1 at 3.28 Å) and 3 Ca (2 at 3.38 and 1 at 3.45 Å)"}, "lowest_mixture_of_other_formulas": [{"formula": "CaPd3In2", "space_group": "P6mm", "share_of_atoms": 0.6, "formation_energy_eV_per_atom": -0.715, "structure_is_from": "our own calculations"}, {"formula": "CaPdIn2", "space_group": "Cmcm", "share_of_atoms": 0.4, "formation_energy_eV_per_atom": -0.715, "structure_is_from": "the Materials Project"}], "energy_above_that_mixture_meV_per_atom": 45}, "notes_on_the_results": {"notes": ["The relaxed crystal is itself among the listed phases, one from Alexandria.", "No lower state came from starting with parallel spins."]}, "run_times": {"relaxation_and_ground_state": ["The learned potential PET-MAD, first guess at the structure, which DFT may not use (10 atoms): 12 s on 4 vCPUs (AMD EPYC).", "r²SCAN single point, 2 runs (10 atoms): 15 s (150 k-points, light settings) and 19 s (48 k-points, spin-polarised) on 4 vCPUs (AMD EPYC).", "r²SCAN single point, 3 runs (10 atoms): from 7 s (150 k-points, spin-polarised, light settings) to 12 s (432 k-points) on 16 vCPUs (AMD EPYC), summing to 29 s.", "r²SCAN relaxation, 2 runs (10 atoms, 5 steps): 16 s (196 k-points) and 25 s (432 k-points) on 16 vCPUs (AMD EPYC).", "r²SCAN single point with band energies (10 atoms, 240 k-points, bands at 304 k-points): 18 s on 16 vCPUs (AMD EPYC).", "Together these used 27 vCPU-minutes."]}}